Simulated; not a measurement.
{"formula": "MgCrPd14", "space_group": "P4/mmm", "property": "Bader charges", "method": {"name": "r²SCAN, with Bader's analysis of the density", "program": "our DFT code", "known_error": "In our tests on over 100 crystals, our DFT code's and VASP's mean charges of an element differed by 0.01 e in the median, and by about 0.3 e at most, in perchlorates, where our DFT code's match a calculation with all the electrons."}, "notes": ["Sites are numbered by element in the order of the structure's list, and are given only where an element's atoms differ by 0.05 e or more.", "A Bader charge is not an oxidation state: in a salt it's usually smaller, and in an alloy it also counts how the atoms share the space.", "Our own script averages the atoms' charges, and gives any maximum of the density on a bond between two like atoms of a non-metal or metalloid to those atoms.", "Electrons between the atoms, as in an electride, count as an atom's unless the density has a maximum there.", "The remaining notes are on the crystal's structure and ground state.", "r²SCAN puts the magnetic metals Cr, Fe and Co too low in energy beside many of their compounds, so one that has been made can seem unstable, most of all where that element is among its competing phases.", "r²SCAN can give a metal moments that are too large, or that the real one lacks, and can choose the wrong order."], "structure": {"cell": {"a": 5.514, "c": 7.846}, "sites": [["Mg", "1a", 0, 0, 0], ["Cr", "1c", 0.5, 0.5, 0], ["Pd", "1b", 0, 0, 0.5], ["Pd", "1d", 0.5, 0.5, 0.5], ["Pd", "2e", 0, 0.5, 0.5], ["Pd", "2f", 0, 0.5, 0], ["Pd", "8r", 0.2514, 0.2514, 0.2466]], "relaxed_in": "r²SCAN", "starting_structure": "a calculated one from the Alexandria database"}, "values": {"mean_charges_e": {"Mg": 1.62, "Cr": 1.05, "Pd": -0.19}, "charges_of_unlike_sites_e": {"Pd1": -0.02, "Pd2": -0.01, "Pd3": -0.04, "Pd4": -0.38, "Pd5": -0.22}, "mean_basin_volumes_Å3": {"Mg": 5.2, "Cr": 10.6, "Pd": 15.9}}, "ground_state": {"method": "r²SCAN", "program": "our DFT code", "energy_above_hull_meV_per_atom": 11, "magnetic_order": "ferromagnetic"}, "run_times": {"this_property": ["Our DFT code, r²SCAN single point with Bader charges (16 atoms, 1,152 k-points, spin-polarised): 1.7 min on 16 vCPUs (AMD EPYC)."]}}